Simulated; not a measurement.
{"formula": "SrSb3", "space_group": "C2/m", "property": "orbital make-up of the electronic states", "method": {"name": "r²SCAN+rVV10, with Löwdin's projections of the states", "program": "our DFT code", "known_error": "In our tests on 61 crystals, our DFT code and VASP agreed within 0.05 eV on a centre and 1 point on a share nine times in ten, but another choice of orbitals often changes a share by 10 to 60% of itself, and typically moves a centre by 0.1 eV, or by 0.3 for an early metal's d and 0.7 for a metal's p."}, "notes": ["Our DFT code projects the states on free atoms' orbitals, made orthogonal by Löwdin's method, and our own script averages over energy, so counts and shares are approximate.", "A shell's centre is the mean energy of the middle 80% of its filled states, over all its element's atoms, and its marks are the means around their 10% and 90% points. Its count includes its share of the bonds, so a formally empty shell has one too.", "Energies are from the Fermi level, and states are counted down to −17 eV. A shell may have gaps between its marks, so its centre is a mean and needn't be a level. Weight in a distant band can pull a mark far out, and the centre too.", "Densities of states are of both spins, and are converged to about 5%, except beside narrow peaks and in dips. Those at the Fermi level are averaged over about 0.1 eV, so beside a steep edge they take in its tail.", "The rest of the states lies in shells that aren't named, such as most elements' outer s, or in no orbital, as between the atoms. Most metals' empty p shells aren't projected on, so their neighbours' counts and shares take in part of that weight.", "The empty d shell of Sr is projected on for the shares, and not for the counts.", "The d shell of Sr is wide enough to take in part of the neighbours' states, so its weight at the Fermi level can be too high.", "These states are calculated without spin–orbit coupling, which would split Sb 5p."], "caution": "The crystal's structure or ground state is in some doubt; see the notes after the results.", "structure": {"cell": {"a": 10.275, "b": 8.473, "c": 6.367, "beta": 111.77}, "sites": [["Sr", "4i", 0.163, 0, 0.3189], ["Sb", "4i", 0.4795, 0, 0.7662], ["Sb", "8j", 0.1378, 0.2196, 0.7892]], "relaxed_in": "r²SCAN+rVV10", "starting_structure": "a calculated one, made by putting other elements into a structure from the Materials Project or the Crystallography Open Database and relaxing it with the learned potential PET-OMat"}, "values": {"filled_shells": {"Sb 5s": {"electrons_per_atom": 1.8, "centre_eV": -9.43, "lower_mark_eV": -11.8, "upper_mark_eV": -5.1}, "Sb 5p": {"electrons_per_atom": 3.6, "centre_eV": -2.87, "lower_mark_eV": -6.6, "upper_mark_eV": -1.1}}, "states_at_the_fermi_level_per_eV_per_atom": 0.15, "mean_states_per_eV_per_atom_in_ranges_from_the_fermi_level": {"−1.5 to 0 eV": 0.37, "−0.3 to 0 eV": 0.13, "0 to 0.3 eV": 0.19, "0 to 1.5 eV": 0.44}, "shares_at_the_fermi_level_percent": {"Sb 5p": 76, "Sr 4d": 11, "Sb 5s": 9, "the rest": 5}, "states_at_the_fermi_level_per_eV_per_atom_of_its_element": {"Sr 4d": 0.065, "Sb 5s": 0.018, "Sb 5p": 0.15}}, "ground_state": {"method": "r²SCAN+rVV10", "program": "our DFT code", "energy_above_hull_meV_per_atom": 3, "magnetic_order": "none"}, "notes_on_the_results": {"notes": ["Within 1.5 eV of the Fermi level the density of states, per eV and atom and averaged over about 0.1 eV, is highest (0.70) at −1.20 eV. Within 1.5 eV of the Fermi level it is lowest (0.12) at −0.15 eV.", "The remaining notes are on the crystal's structure and ground state.", "Learned potentials relaxed some other structures of this formula and put them higher, and DFT didn't calculate them, so one may still be lower."]}, "run_times": {"this_property": ["Our DFT code, r²SCAN+rVV10 single point with density of states, 2 runs (8 atoms, 6×6×6 k-mesh, 11×11×11 k-mesh for the density of states): 38 to 46 s each on 16 vCPUs (AMD EPYC).", "Of these, the runs added for the analysis of the shells (methods run: r²SCAN+rVV10) used 10 vCPU-minutes.", "Of these, the runs added for the analysis of the Fermi level (methods run: r²SCAN+rVV10) used 12 vCPU-minutes.", "A calculation may also rest on runs that weren't added for it."]}}